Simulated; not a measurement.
{"formula": "Fr2TaPo3O12", "space_group": "R-3m", "property": "optical response and colour of a metal", "method": {"name": "r²SCAN", "program": "dft", "known_error": "In our tests on 21 metals, its reflectance near 633 nm missed the measured one by 4 percentage points in the median, but by 19 to 28 in copper, TiN and AuAl₂, and in an earlier test by 38 in VN."}, "notes": ["The spectrum is that of independent particles, without local fields or spin–orbit coupling. The free electrons' damping isn't calculated, but taken as 0.1 eV. The transitions between bands are smeared by 0.1 eV, and their lifetimes, which would smooth peaks and dips, are left out.", "A reflectance is a flat surface's at normal incidence, and the colour is that of its mirror reflection in daylight. They and ε are means over polarisations. The film is free-standing and has that mean ε, and the sunlight is AM1.5G. The sphere is far smaller than the wavelength, and a value for a range is a mean over photon energy. The dip is the lowest clear local minimum from 390 to 750 nm, and its place is only rough.", "The lowest plasmon is taken as the first energy at which ε₁ rises through zero with an ε₂ under 2, or under 5 if that zero is sharp. The strongest peak of energy loss can lie far higher. Over 8 eV ε₁ often grazes zero, so the plasmon can be many eV wide, and another zero could have counted. Its energy hasn't been tested against measurement.", "The remaining notes are on the crystal's structure and ground state.", "Nearly all the compounds of Fr and Po from which the hull is built are copies of like elements' compounds, so a missing competing phase is likelier than usual."], "structure": {"cell": {"a": 7.667, "c": 18.453}, "sites": [["Fr", "6c", 0, 0, 0.3706], ["Ta", "3a", 0, 0, 0], ["Po", "9d", 0.5, 0, 0.5], ["O", "18h", 0.1235, 0.8765, 0.9401], ["O", "18h", 0.1306, 0.8694, 0.1937]], "relaxed_in": "r²SCAN", "starting_structure": "a guess, made by putting other elements into another crystal's structure, with its cell estimated from like compounds, by learned potentials and a fit to DFT's volumes"}, "values": {"unscreened_plasma_energy_of_free_electrons_eV": 1.6, "least_unscreened_plasma_energy_over_polarisations_eV": 1.53, "polarisation_of_plasmon_and_onset": "along c", "lowest_plasmon_eV": 13.71, "interband_onset_eV": 0.61, "reflectance_percent": {"450 nm": 18, "550 nm": 16, "633 nm": 16, "650 nm": 17}, "permittivity_at_633_nm": {"ε1": 3.9, "ε2": 2.8}, "dip_in_reflectance": {"wavelength_nm": 600, "reflectance_percent": 14}, "interband_ε2": {"0.5 eV": 0.27, "0.75 eV": 2.5, "1 eV": 4.1, "1.25 eV": 2.1, "1.5 eV": 2.8, "2 eV": 2.6, "3 eV": 3.3, "5 eV": 1.3}, "colour_CIELAB": {"L*": 47, "a*": -1, "b*": -5, "C*": 5}, "sunlight_absorbed_by_an_opaque_piece_percent": 82, "daylight_through_a_10_nm_film_percent": 76, "width_of_hyperbolic_range_eV": 0.0, "absorption_of_a_small_sphere_in_water_um2_per_um3": {"400 to 700 nm": 11, "700 to 1350 nm": 6.3}, "mean_interband_ε2_from_800_to_2500_nm": 2.5}, "ground_state": {"method": "r²SCAN", "program": "dft", "energy_above_hull_meV_per_atom": 37, "magnetic_order": "none"}, "notes_on_the_results": {"notes": ["The free electrons' plasma energy is 1.60 eV (1.5 across c and 1.7 along c). The plasmon is given for light polarised along c, where the crystal conducts best. That polarisation's ε₁ first rises through zero at 0.60 eV, but with an ε₂ of 2.3 that is too damped to count as a plasmon. With such a loss a zero counts only if its width is under a fifth of its energy, and this one's width is 0.17 eV, which depends on the assumed damping. The lowest zero that is sharp, or has little loss, is the plasmon at 13.71 eV. By axis, the lowest plasmons are: 0.52 eV across c and none under 8 eV (a zero at 0.60 eV is too damped) along c.", "Up to 8 eV, the mean ε₂ of the transitions between bands has local peaks of 4.2 at 1.0 eV, 2.8 at 1.9 eV, 3.3 at 2.7 eV and 4.4 at 6.0 eV. For light polarised along c, the ε₂ of the transitions between bands first reaches 1 at 0.61 eV. A clear window, in which it stays under 1 just above the plasmon, is looked for only where the plasmon lies under 5 eV.", "At 633 nm, depending on the polarisation, it reflects 15% across c and 19% along c, a contrast of 4 points.", "Between 0.5 and 5 eV, a small sphere of it in water absorbs with its most prominent peak at 3.56 eV, where its cross-section for each volume is 22 μm² per μm³ and ε is 1.6 + 2.7i for the polarisation that absorbs most. The sphere's plasmon needs ε₁ near −3.5 and a small ε₂.", "From 0.52 eV to 0.60 eV, ε₁ is negative for one polarisation and positive for another. But to count as hyperbolic it has to be larger in size than ε₂ in both, and no such range is 0.05 eV wide. Within that stretch it comes nearest at 0.55 eV, where ε is 1.1 + 1.8i across c and −1.6 + 2.3i along c."]}, "run_times": {"this_property": ["r²SCAN single point with independent-particle optics (18 atoms, 6×6×6 k-mesh, 98 empty bands, k·p interpolation between the k-points): 58 min on 4 vCPUs (Intel Xeon)."]}}